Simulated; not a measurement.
{"title": "On ScF₃(100) at its sixfold site, one Sc atom takes 3 OCH₃ in exchange for the surface's halide", "sort": "ligand exchange", "process": "A model of a step in thermal atomic layer etching. Materials and reagents are varied systematically, so this pair needn't be a known or workable etch.", "surface": "ScF₃(100) at its sixfold site. The reacting atom is one of the top Sc atoms, chosen for its bonds to F. It starts with 6 F as neighbours, of which 1 F is terminal.", "notation": "Each energy is that of its equation's right side less the left, so it's negative where energy is released. What isn't in square brackets is a gas.", "series": [{"series": "On fluorides and fluorinated surfaces, a metal atom takes 3 OCH₃ in exchange for the surface's halide", "what_changes": "the surface", "here": "ScF₃(100) at its sixfold site"}, {"series": "On ScF₃(100) at its sixfold site, one Sc atom takes 3 of an anionic ligand in exchange for the surface's halide", "what_changes": "the ligand", "here": "OCH₃"}, {"series": "On ScF₃(100) at its sixfold site, one Sc atom takes one OCH₃ after another", "what_changes": "their number", "here": 3}, {"series": "On fluorides and fluorinated surfaces, a metal atom takes as many OCH₃ as its valence", "what_changes": "the surface", "here": "ScF₃(100) at its sixfold site"}], "method": {"slab": "The slab was cut from the crystal, at r²SCAN+rVV10's lattice, as a stoichiometric and nonpolar one whose ending the learned potential PET-MAD chose. Both its sides were relaxed in r²SCAN+rVV10 before its lowest atoms were held. For this record DFT relaxed all but the 35 held atoms of the slab's 120 (Sc₃₀F₉₀), in a periodic cell of 12.72 by 12.72 Å at 90° (1.62 nm²) that is 32.5 Å high.", "dft": "Plane-wave PAW DFT in our DFT code, with a cutoff of 570 eV (around which the plane waves fade out), the Γ point alone, Gaussian smearing of 0.02 eV and a dipole correction. Each gas is one molecule in a box, at the same cutoff. Structures were converged on r²SCAN+rVV10's own forces, to 0.03 eV/Å unless a doubt says otherwise, by our optimiser, in which a learned potential only chooses the next point. Each energy is then a single point with a search for lower electronic states, magnetic ones included. The values in HSE06-D3(BJ), rev-vdW-DF2, RPBE and ωB97M-V are such single points on r²SCAN+rVV10's structures, and not those methods' own minima or saddles. RPBE has no dispersion term, so can put a state that dispersion binds, as it does a large adsorbed molecule, far too high. VASP 6.6.1 repeated r²SCAN+rVV10's single points, with its own PAW datasets and a cutoff of 600 eV.", "search": "Each changed surface was searched with the potential PET-MAD-S 1.6, learned from r²SCAN without spin, with D3(BJ) added, in 432 to 672 relaxations from random starts, short hot dynamics, ligands placed anew and hops of anions. Only forms in which every ligand is whole and bonded to the reacting atom, and no other metal atom has moved by over 1.6 Å, were counted. Those counts include a deeper search, from new starts and with more moves of anions, for the surface with 2 OCH₃ on its Sc atom and 2 F fewer, the surface with 3 OCH₃ on its Sc atom and 3 F fewer and the surface without its Sc atom and 3 F. The vacancy was also searched without the limit on moves, which gained 0.1 eV at most. Molecules' shapes and spins were searched with the learned potential OrbMol-v2. DFT relaxed the lowest one or few of each, and its own lowest is given. A lower form may exist.", "crystal": "The bulk crystal is ScF₃ in the space group Pm-3m, relaxed in r²SCAN+rVV10, with a 5×5×5 mesh of k-points."}, "known_errors": ["This sort missed our check against the temperatures at which chlorosilanes and TiCl₄ begin to etch fluoride powders, which tests only an order. Over 17 cases, the energy of an atom's whole removal from one flat face in r²SCAN+rVV10 put 28 of 38 like pairs (74%) in the measured order, where the mark was 75% and chance gives 50%. Those cases rest on seven slabs, and no other ligand or sort of surface was tested.", "A search with twice the effort and another seed led DFT to a form of one of the changed surfaces over 0.1 eV lower in 11 of 46 repeated cases (by up to 1.33 eV). Those repeats were made without any deeper search. On halides, slabs with 1.5 to 2.1 times the atoms changed 12 cases' energies by 0.076 eV on average (2.1% of their mean size), and by at most 0.22. VASP, on the same structures and where it found the same total moments, changed 26 cases' energies by 0.035 eV on average (1.3% of their mean size), and by at most 0.18. A finer k-mesh changed 24 cases' energies by 0.007 eV on average (0.2% of their mean size), and by at most 0.08.", "With two or more ligands on the atom, one search alone can miss a far lower form. ", "Molecules and crystals passed our check of the changes between like cases, against measured or tabulated enthalpies, which include the vibrations that these energies lack. r²SCAN+rVV10's mean errors, with their shares of the enthalpies' mean size, were 0.17 eV (5%) for 19 sublimations of halides, 0.10 eV (9%) for 13 gaseous dimers and adducts, 0.31 eV (33%) for 9 gas reactions that each exchange two to four F for Cl (half of it from InF₃ alone) and 0.33 eV (35%) for 4 reactions that form gaseous acetylacetonates. In the first two groups its values mostly lie above the enthalpies. On r²SCAN+rVV10's structures the four shares were 4, 8, 50 and 52% in HSE06-D3(BJ); 11, 10, 39 and 46% in rev-vdW-DF2; 43, 42, 41 and 53% in RPBE; 4, 5, 35 and 24% in ωB97M-V.", "Energies are electronic ones, extrapolated to no smearing, with no zero-point, thermal or entropy terms and no spin–orbit coupling. They hold for this slab and coverage, and the slab's size wasn't varied for this case.", "These are differences between minima. No barrier was calculated, nor any decomposition of the ligands, and each gas is the one written molecule, though some would condense or form larger ones."], "doubts": ["Some of these results are doubtful; see the notes after them."], "values": [{"quantity": "energy to take up the last ligand from its acid", "definition": "[the surface with 2 OCH₃ on its Sc atom and 2 F fewer] + CH₃OH → [the surface with 3 OCH₃ on its Sc atom and 3 F fewer] + HF", "eV": {"r²SCAN+rVV10": 0.51, "HSE06-D3(BJ)": 0.52, "rev-vdW-DF2": 0.52, "RPBE": 0.89, "ωB97M-V": 0.53, "r²SCAN+rVV10 in VASP": 0.51}, "agreement": "The 4 methods with dispersion agree on the sign, and span 0.02 eV, or 4% of r²SCAN+rVV10's value. RPBE, without dispersion, has the same sign as r²SCAN+rVV10."}, {"quantity": "energy for the atom to leave with its ligands", "definition": "[the surface with 3 OCH₃ on its Sc atom and 3 F fewer] → [the surface without its Sc atom and 3 F] + Sc(OCH₃)₃", "eV": {"r²SCAN+rVV10": 4.86, "HSE06-D3(BJ)": 5.2, "rev-vdW-DF2": 4.55, "RPBE": 3.61, "ωB97M-V": 4.88, "r²SCAN+rVV10 in VASP": 4.87}, "agreement": "The 4 methods with dispersion agree on the sign, and span 0.65 eV, or 13% of r²SCAN+rVV10's value. RPBE, without dispersion, has the same sign as r²SCAN+rVV10."}, {"quantity": "energy for the atom to leave as its plain halide", "definition": "[the starting surface] → [the surface without its Sc atom and 3 F] + ScF₃", "eV": {"r²SCAN+rVV10": 4.58, "HSE06-D3(BJ)": 5.08, "rev-vdW-DF2": 4.35, "RPBE": 4.2, "ωB97M-V": 4.59, "r²SCAN+rVV10 in VASP": 4.59}, "agreement": "The 4 methods with dispersion agree on the sign, and span 0.73 eV, or 16% of r²SCAN+rVV10's value. RPBE, without dispersion, has the same sign as r²SCAN+rVV10."}, {"quantity": "energy of the whole removal from this site", "definition": "[the starting surface] + 3 CH₃OH → [the surface without its Sc atom and 3 F] + Sc(OCH₃)₃ + 3 HF", "eV": {"r²SCAN+rVV10": 6.19, "HSE06-D3(BJ)": 6.59, "rev-vdW-DF2": 5.88, "RPBE": 5.92, "ωB97M-V": 6.18, "r²SCAN+rVV10 in VASP": 6.2}, "agreement": "The 4 methods with dispersion agree on the sign, and span 0.71 eV, or 11% of r²SCAN+rVV10's value. RPBE, without dispersion, has the same sign as r²SCAN+rVV10."}, {"quantity": "energy of the whole removal from the bulk crystal", "definition": "[one Sc atom's share of the bulk crystal] + 3 CH₃OH → Sc(OCH₃)₃ + 3 HF", "eV": {"r²SCAN+rVV10": 5.38, "HSE06-D3(BJ)": 5.21, "rev-vdW-DF2": 4.81, "RPBE": 4.2, "ωB97M-V": 5.38}, "agreement": "The 4 methods with dispersion agree on the sign, and span 0.57 eV, or 11% of r²SCAN+rVV10's value. RPBE, without dispersion, has the same sign as r²SCAN+rVV10."}, {"quantity": "energy to take up the last ligand from another reagent", "definition": "[the surface with 2 OCH₃ on its Sc atom and 2 F fewer] + Si(CH₃)₃(OCH₃) → [the surface with 3 OCH₃ on its Sc atom and 3 F fewer] + SiF(CH₃)₃", "eV": {"r²SCAN+rVV10": -0.03, "HSE06-D3(BJ)": 0.01, "rev-vdW-DF2": 0.02, "RPBE": 0.27, "ωB97M-V": 0.01, "r²SCAN+rVV10 in VASP": -0.02}, "agreement": "The 4 methods with dispersion lie on both sides of zero, and span 0.05 eV."}, {"quantity": "energy of the whole removal from this site by that reagent", "definition": "[the starting surface] + 3 Si(CH₃)₃(OCH₃) → [the surface without its Sc atom and 3 F] + Sc(OCH₃)₃ + 3 SiF(CH₃)₃", "eV": {"r²SCAN+rVV10": 4.55, "HSE06-D3(BJ)": 5.06, "rev-vdW-DF2": 4.37, "RPBE": 4.07, "ωB97M-V": 4.64, "r²SCAN+rVV10 in VASP": 4.6}, "agreement": "The 4 methods with dispersion agree on the sign, and span 0.69 eV, or 15% of r²SCAN+rVV10's value. RPBE, without dispersion, has the same sign as r²SCAN+rVV10."}], "states": {"about": "All of these are r²SCAN+rVV10's, unless a key names another method. An atom's number is its place in the cell, and a bonded neighbour is any atom within about 1.3 times the sum of the covalent radii. A slab's gap and edges are those of the whole thin slab at its k-points, surface states and underside included, so they aren't the material's own. Where a molecule has no bound empty level, its LUMO is a state of its box. The dipole is the whole cell's, and is positive where its positive end is on top. Numbers differ from state to state. Positions are those of the reacting atom, its ligands and their bonded neighbours, or of the atoms around a vacancy, with the vacuum along +z.", "each": [{"state": "the starting surface", "formula": "Sc₃₀F₉₀", "bonded_neighbours_Å": {"Sc30": "F115 1.83, F93 2.07, F106 2.07, F110 2.07, F92 2.07, F90 2.15"}, "bonds_that_tie_it_to_the_surface_Å": {"Sc30": [2.07, 2.07, 2.07, 2.07, 2.15]}, "bader_charges_e": {"Sc30": 2.25}, "gap_eV": {"r²SCAN+rVV10": 5.96, "HSE06-D3(BJ)": 7.66}, "band_edges_from_the_vacuum_eV": {"r²SCAN+rVV10": {"highest_filled": -10.08, "lowest_empty": -4.12}, "HSE06-D3(BJ)": {"highest_filled": -11.18, "lowest_empty": -3.52}}, "dipole_e_Å": 0.01, "positions_Å": "Sc30 0.02 -0.01 16.37; F90 0.09 -0.13 14.22; F92 -1.93 0.63 16.08; F93 -0.62 -1.97 16.28; F106 1.97 -0.67 16.30; F110 0.68 1.93 16.11; F115 -0.08 0.12 18.19"}, {"state": "the surface with 2 OCH₃ on its Sc atom and 2 F fewer", "formula": "Sc₃₀C₂H₆O₂F₈₈", "other_starts_relaxed_by_dft_lie_higher_by_eV": [0.05, 0.12, 0.17], "bonded_neighbours_Å": {"Sc30": "F109 2.02, F90 2.04, F92 2.09, F93 2.24, O119 2.08, O124 2.09"}, "bonds_that_tie_it_to_the_surface_Å": {"Sc30": [2.02, 2.04, 2.09, 2.24]}, "ligands'_bonds_to_metal_atoms_Å": ["OCH₃: O119–Sc27 2.07, O119–Sc30 2.08", "OCH₃: O124–Sc29 2.14, O124–Sc30 2.09"], "rise_from_its_starting_place_Å": -0.32, "bader_charges_e": {"Sc30": 2.22, "O119": -1.22, "O124": -1.24, "sum over the ligands": -1.31}, "gap_eV": {"r²SCAN+rVV10": 4.51, "HSE06-D3(BJ)": 5.99}, "dipole_e_Å": 0.71}, {"state": "the surface with 3 OCH₃ on its Sc atom and 3 F fewer", "formula": "Sc₃₀C₃H₉O₃F₈₇", "other_starts_relaxed_by_dft_lie_higher_by_eV": [0.05, 0.1, 0.13], "bonded_neighbours_Å": {"Sc30": "F91 2.04, F89 2.04, F108 2.09, O128 2.09, O123 2.10, O118 2.26"}, "bonds_that_tie_it_to_the_surface_Å": {"Sc30": [2.04, 2.04, 2.09]}, "ligands'_bonds_to_metal_atoms_Å": ["OCH₃: O118–Sc27 2.07, O118–Sc30 2.26", "OCH₃: O123–Sc21 2.06, O123–Sc30 2.10", "OCH₃: O128–Sc23 2.16, O128–Sc30 2.09"], "rise_from_its_starting_place_Å": -0.3, "bader_charges_e": {"Sc30": 2.21, "O118": -1.22, "O123": -1.22, "O128": -1.24, "sum over the ligands": -2.0}, "gap_eV": {"r²SCAN+rVV10": 4.56, "HSE06-D3(BJ)": 6.04}, "band_edges_from_the_vacuum_eV": {"r²SCAN+rVV10": {"highest_filled": -7.7, "lowest_empty": -3.14}, "HSE06-D3(BJ)": {"highest_filled": -8.54, "lowest_empty": -2.5}}, "dipole_e_Å": 0.9, "positions_Å": "Sc21 -1.35 -3.83 15.91; Sc23 -3.50 1.10 15.88; Sc27 3.63 -1.25 15.90; Sc30 -0.27 -0.02 16.07; F89 0.47 -0.25 14.18; F91 -1.93 0.14 14.90; F108 0.56 1.90 16.20; O118 1.85 -0.52 16.67; C119 2.26 -0.01 17.94; H120 1.54 -0.26 18.72; H121 3.22 -0.46 18.27; H122 2.42 1.07 17.90; O123 -0.66 -2.01 16.61; C124 -0.42 -2.37 17.97; H125 -0.84 -1.63 18.65; H126 -0.92 -3.33 18.23; H127 0.65 -2.52 18.15; O128 -1.84 0.75 17.21; C129 -1.66 1.41 18.46; H130 -2.22 0.90 19.24; H131 -2.00 2.45 18.40; H132 -0.61 1.43 18.75"}, {"state": "CH₃OH", "formula": "CH₄O", "bonded_neighbours_Å": {"H1": "O2 0.96"}, "bader_charges_e": {"H1": 0.56, "O2": -1.11}}, {"state": "HF", "formula": "HF", "bonded_neighbours_Å": {"H1": "F2 0.92"}, "bader_charges_e": {"H1": 0.72, "F2": -0.72}}, {"state": "the surface without its Sc atom and 3 F", "formula": "Sc₂₉F₈₇", "other_starts_relaxed_by_dft_lie_higher_by_eV": [0.13, 0.51, 0.78], "bonded_neighbours_Å": {"F88": "Sc20 1.85", "F90": "Sc23 2.02, Sc24 2.17", "F111": "Sc27 1.95, Sc17 2.05", "Sc27": "F111 1.95, F102 2.03, F103 2.04, F97 2.08, F108 2.09, F96 2.12", "Sc21": "F63 1.96, F104 2.03, F92 2.07, F105 2.10, F107 2.10, F91 2.10", "Sc28": "F110 1.83, F106 2.11, F83 2.11, F103 2.11, F99 2.13, F104 2.16", "Sc24": "F72 1.96, F108 2.04, F98 2.06, F91 2.09, F97 2.09, F90 2.17", "Sc17": "F51 1.96, F81 2.00, F82 2.02, F80 2.03, F73 2.05, F111 2.05"}, "gap_eV": {"r²SCAN+rVV10": 5.52, "HSE06-D3(BJ)": 7.12}, "dipole_e_Å": 1.14, "positions_Å": "Sc17 3.83 -1.26 11.92; Sc21 11.31 -4.97 15.66; Sc24 7.96 -2.74 15.91; Sc27 4.99 -1.30 15.62; Sc28 2.59 -4.58 16.35; F88 0.06 -0.02 14.17; F90 8.70 -0.74 16.27; F111 3.99 -1.08 13.96"}, {"state": "Sc(OCH₃)₃", "formula": "ScC₃H₉O₃", "bonded_neighbours_Å": {"Sc1": "O12 1.88, O7 1.88, O2 1.88"}, "bader_charges_e": {"Sc1": 2.06, "O2": -1.28, "O7": -1.27, "O12": -1.28}, "homo_lumo_gap_eV": {"r²SCAN+rVV10": 4.1, "HSE06-D3(BJ)": 5.09}, "positions_Å": "Sc1 9.97 8.54 9.38; O2 8.43 7.69 10.05; C3 7.26 7.10 10.52; H4 7.12 6.11 10.06; H5 7.31 6.96 11.61; H6 6.38 7.71 10.29; O7 9.81 10.00 8.22; C8 9.72 11.08 7.35; H9 9.27 10.79 6.40; H10 9.11 11.88 7.78; H11 10.71 11.50 7.13; O12 11.67 7.93 9.90; C13 12.92 7.47 10.29; H14 12.86 6.93 11.24; H15 13.62 8.30 10.42; H16 13.34 6.79 9.54"}, {"state": "ScF₃", "formula": "ScF₃", "bonded_neighbours_Å": {"Sc1": "F3 1.84, F4 1.84, F2 1.84"}, "bader_charges_e": {"Sc1": 2.16, "F4": -0.72}}, {"state": "Si(CH₃)₃(OCH₃)", "formula": "SiC₄H₁₂O", "bonded_neighbours_Å": {"Si1": "O14 1.65, C6 1.86, C10 1.87, C2 1.87"}, "bader_charges_e": {"Si1": 3.05, "C10": -0.73, "O14": -1.42}}, {"state": "SiF(CH₃)₃", "formula": "SiC₃H₉F", "bonded_neighbours_Å": {"Si1": "F2 1.61, C11 1.86, C3 1.86, C7 1.86"}, "bader_charges_e": {"Si1": 3.06, "F2": -0.88, "C11": -0.75}}]}, "notes_on_the_results": {"doubts": ["In the surface without its Sc atom and 3 F, 3 atoms that lay over 6 Å from the site have moved by over 0.9 Å, so its energy includes a wider rearrangement, and may depend on the cell.", "Against the bulk crystal the vacancy costs 0.81 eV in r²SCAN+rVV10 but 1.38 in HSE06-D3(BJ), so its form may be peculiar to the former."]}, "run_times": ["r²SCAN+rVV10 relaxation in our DFT code, with the learned potential PET-MAD choosing the steps, 19 runs (116 to 132 atoms): 50 to 272 s each on 16 vCPUs (AMD EPYC, AMD EPYC 9755, Intel Xeon).", "r²SCAN+rVV10 single point in our DFT code, with a search for lower electronic states, 19 runs (116 to 132 atoms): 88 to 298 s each on 16 vCPUs (AMD EPYC, AMD EPYC 9755, Intel Xeon).", "search for low forms with the learned potential PET-MAD and D3(BJ), 9 runs (116 to 132 atoms): 1,573 to 8,216 s each on 16 vCPUs (AMD EPYC, Intel Xeon).", "search for low forms with the learned potential PET-MAD and D3(BJ) (120 atoms): 2,358 s on 32 vCPUs (AMD EPYC).", "rev-vdW-DF2 single point in our DFT code, with a search for lower electronic states, 5 runs (116 to 132 atoms): 53 to 136 s each on 16 vCPUs (AMD EPYC, AMD EPYC 9755).", "RPBE single point in our DFT code, with a search for lower electronic states, 5 runs (116 to 132 atoms): 38 to 118 s each on 16 vCPUs (AMD EPYC, Intel Xeon).", "HSE06-D3(BJ) single point in our DFT code, with a search for lower electronic states, 3 runs (120 to 132 atoms): 24 to 28 s each on one H100.", "ωB97M-V single point in our DFT code, with a search for lower electronic states, 2 runs (116 to 120 atoms): 48 to 54 s each on one H200.", "ωB97M-V single point in our DFT code, with a search for lower electronic states, 2 runs (128 to 132 atoms): 73 to 78 s each on one H100.", "search for a molecule's low forms with the learned potential OrbMol-v2, 6 runs (2 to 18 atoms): 9 to 52 s each on 8 vCPUs (AMD EPYC, Intel Xeon).", "r²SCAN+rVV10 relaxation of a molecule in our DFT code, with the learned potential OrbMol-v2 choosing the steps, 6 runs (2 to 18 atoms): 12 to 37 s each on 16 vCPUs (AMD EPYC).", "r²SCAN+rVV10 single point of a molecule in our DFT code, with a search for lower electronic states, 5 runs (2 to 18 atoms): 32 to 57 s each on 8 vCPUs (AMD EPYC).", "rev-vdW-DF2 single point of a molecule in our DFT code, with a search for lower electronic states, 5 runs (2 to 18 atoms): 18 to 36 s each on 8 vCPUs (AMD EPYC).", "RPBE single point of a molecule in our DFT code, with a search for lower electronic states, 5 runs (2 to 18 atoms): 9 to 18 s each on 8 vCPUs (AMD EPYC).", "HSE06-D3(BJ) single point of a molecule in our DFT code, with a search for lower electronic states, 4 runs (2 to 14 atoms): 19 to 38 s each on 8 vCPUs (AMD EPYC).", "ωB97M-V single point of a molecule in our DFT code, with a search for lower electronic states, 3 runs (2 to 6 atoms): 60 to 80 s each on 8 vCPUs (AMD EPYC).", "HSE06-D3(BJ) single point in our DFT code, with a search for lower electronic states (116 atoms): 19 s on one H200.", "r²SCAN+rVV10 single point of a molecule in our DFT code, with a search for lower electronic states (16 atoms): 54 s on 16 vCPUs (AMD EPYC).", "rev-vdW-DF2 single point of a molecule in our DFT code, with a search for lower electronic states (16 atoms): 76 s on 16 vCPUs (Intel Xeon).", "RPBE single point of a molecule in our DFT code, with a search for lower electronic states (16 atoms): 47 s on 16 vCPUs (Intel Xeon).", "HSE06-D3(BJ) single point of a molecule in our DFT code, with a search for lower electronic states (16 atoms): 59 s on 16 vCPUs (AMD EPYC).", "ωB97M-V single point of a molecule in our DFT code, with a search for lower electronic states (16 atoms): 359 s on 16 vCPUs (Intel Xeon).", "HSE06-D3(BJ) single point in our DFT code, with a search for lower electronic states (116 atoms): 559 s on 16 vCPUs (Intel Xeon).", "ωB97M-V single point in our DFT code, with a search for lower electronic states (116 atoms): 2,511 s on 16 vCPUs (Intel Xeon).", "HSE06-D3(BJ) single point of a molecule in our DFT code, with a search for lower electronic states (18 atoms): 10 s on one H200.", "ωB97M-V single point of a molecule in our DFT code, with a search for lower electronic states, 2 runs (14 to 18 atoms): 18 to 20 s each on one H200.", "a run of our DFT code that needed more memory (14 atoms): 55 s on 8 vCPUs (AMD EPYC).", "r²SCAN+rVV10 single point of the bulk crystal in our DFT code, with a search for lower electronic states (4 atoms): 5 s on 16 vCPUs (AMD EPYC).", "rev-vdW-DF2 single point of the bulk crystal in our DFT code, with a search for lower electronic states (4 atoms): 4 s on 16 vCPUs (AMD EPYC).", "RPBE single point of the bulk crystal in our DFT code, with a search for lower electronic states (4 atoms): 5 s on 16 vCPUs (AMD EPYC).", "HSE06-D3(BJ) single point of the bulk crystal in our DFT code, with a search for lower electronic states (4 atoms): 13 s on one H200.", "ωB97M-V single point of the bulk crystal in our DFT code, with a search for lower electronic states (4 atoms): 16 s on one H200."]}